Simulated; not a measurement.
{"formula": "BiSbTe3", "space_group": "P2/m", "property": "a dopant's or impurity's charge states, levels and formation energy", "of": {"defect": "Cu on Bi's site"}, "series": ["Guests on Bi's site in BiSbTe3 (P2/m)", "Cu on Bi's site in different crystals"], "results": {"r²SCAN+rVV10": {"method": {"name": "r²SCAN+rVV10 supercell at one k-point, searched from several starting structures in PBEsol, corrected for its size, and set against HSE06's band edges, with the energies of the states that are stable or nearly so from a larger supercell of 100 atoms at four k-points", "program": "VASP 6.6.1 for the supercells and the alignment of the band edges, and our DFT code for the host's permittivities, gap in HSE06 and competing phases, with our own scripts for the search, the relaxations and the size correction", "known_error": "As it's run here, against 45 measured levels of 3d metals on a site (19 in Si or Ge), this method was 0.21 eV off on average, or 17% of the gap (101% at worst), and mostly too high, where guessing mid-gap is 24% off. Any that it didn't find in the gap (8) count as at its edge. That missed our pass mark, since it often mistook the change from one guest to another. As it's run here, 30 levels of 3d metals were 0.19 eV from measured ones on average, or 22% of their mean depth, and mostly too high. Any that it didn't find in the gap (1) count as at its edge. For impurities of all sorts it missed our pass mark in Ge, since it lacked over a fifth of the levels and it often mistook the change from one guest to another: 29 levels were 24% of the gap off on average, and mostly too high. The tests of the method as it's run here weren't blind: the calculation, and our rules for which values count, were refined after results on those cases had been seen, though nothing was fitted to them. With earlier builds and no larger supercell, a blind test passed our mark on 28 levels of Ti to Cu, nearly all in tetrahedral semiconductors, whose depths were 0.18 eV from measured ones on average (21% of the mean depth), though both in gaps of over 3.5 eV were 0.8 eV too high. Formation energies were checked only for 8 interstitial 3d metals in Si, and were 0.43 eV (16%) from measured ones on average, and mostly too low.", "formation_energies": "They are VASP's, all raised by 0.04 eV, which is our DFT code's difference from it on single points at a charge of −2, each with its own elements. That is because VASP's PAW files here are lighter."}, "values": {"host_band_gap_in_HSE06_eV": 0.6, "stable_charges": [0, -1, -2], "further_charges_may_be_stable": true, "transition_levels": [{"charges": "0/-1", "rests_on": "a hydrogen-like model with r²SCAN's band mass", "above_valence_band_eV": 0.0, "below_conduction_band_eV": 0.6, "kind": "shallow acceptor"}, {"charges": "-1/-2", "rests_on": "a hydrogen-like model with r²SCAN's band mass", "above_valence_band_eV": 0.0, "below_conduction_band_eV": 0.6, "kind": "shallow acceptor"}], "formation_energy_with_fermi_level_at_valence_band_top_eV": {"0": 0.78, "-1": 0.79, "-2": 0.79}, "formation_energy_with_fermi_level_in_mid_gap_eV": 0.18, "growth_for_these_energies": {"favours_the_defect": "most", "chemical_potentials_from_elements_at_0_K_eV": {"Cu": -0.14, "Bi": -0.67}, "in_equilibrium_with": ["elemental Te", "solid Cu₅Te₄ from our own calculations", "solid Bi₂Te₃ from the Materials Project"]}}, "bader_charges": {"method": "Bader's partition of r²SCAN+rVV10's density in our DFT code, on VASP's structures and spins, in units of e. They are usually much smaller than formal charges.", "by_the_cell's_charge": {"−2": {"guest": 0.21, "atom_that_it_replaces": 0.77, "nearest_neighbours": [{"element": "Te", "count": 3, "mean_charge": -0.41, "in_the_perfect_crystal": -0.4}]}}}, "second_code": {"method": "Our DFT code repeated the stable states in r²SCAN+rVV10 as single points on VASP's structures and spins, with its own PAW files and its own energies of the elements. It then searched each for a lower electronic state, with the spin free and the atoms held. The structures, the band edges, any change in a larger supercell and any hydrogen-like estimate are taken from the first calculation, so those aren't checked.", "formation_energy_from_the_elements_in_mid_gap": {"VASP_eV": 0.68, "dft_eV": 0.72, "difference_as_percent": 5.1}, "search_by_charge": {"−2": "It found no state more than 0.05 eV lower."}}}, "HSE06": {"method": {"name": "HSE06 supercell at one k-point, with the atoms relaxed from where r²SCAN+rVV10 left them after a search in PBEsol, and corrected for its size, with r²SCAN+rVV10's changes of energy in a larger supercell of 100 atoms at four k-points", "program": "Our DFT code, after the semilocal runs in VASP 6.6.1, with our own scripts for the search, the relaxations and the size correction", "known_error": "As it's run here, against 45 measured levels of 3d metals on a site (19 in Si or Ge), this method was 0.18 eV off on average, or 16% of the gap (101% at worst), where guessing mid-gap is 24% off. Any that it didn't find in the gap (7) count as at its edge. That missed our pass mark, since it often mistook the change from one guest to another. As it's run here, 30 levels of 3d metals were 0.18 eV from measured ones on average, or 21% of their mean depth. Any that it didn't find in the gap (5) count as at its edge. For impurities of all sorts it missed our pass mark in Ge, since it lacked over a fifth of the levels and it often mistook the change from one guest to another: 30 levels were 24% of the gap off on average, and mostly too high. The tests of the method as it's run here weren't blind: the calculation, and our rules for which values count, were refined after results on those cases had been seen, though nothing was fitted to them."}, "values": {"host_band_gap_eV": 0.63, "stable_charges": [0, -1, -2], "further_charges_may_be_stable": true, "transition_levels": [{"charges": "0/-1", "rests_on": "a hydrogen-like model with r²SCAN's band mass", "above_valence_band_eV": 0.0, "below_conduction_band_eV": 0.63, "kind": "shallow acceptor"}, {"charges": "-1/-2", "rests_on": "a hydrogen-like model with r²SCAN's band mass", "above_valence_band_eV": 0.0, "below_conduction_band_eV": 0.63, "kind": "shallow acceptor"}]}}, "DD-RSH-CAM": {"method": {"name": "DD-RSH-CAM supercell at one k-point, with the atoms relaxed from where r²SCAN+rVV10 left them after a search in PBEsol, and corrected for its size, with r²SCAN+rVV10's changes of energy in a larger supercell of 100 atoms at four k-points", "program": "Our DFT code, after the semilocal runs in VASP 6.6.1, with our own scripts for the search, the relaxations and the size correction", "known_error": "As it's run here, against 42 measured levels of 3d metals on a site (19 in Si or Ge), this method was 0.23 eV off on average, or 19% of the gap (89% at worst), where guessing mid-gap is 24% off. Any that it didn't find in the gap (7) count as at its edge. That missed our pass mark, since it often mistook the change from one guest to another. It gave no value for 3 more. As it's run here, 27 levels of 3d metals were 0.44 eV from measured ones on average, or 51% of their mean depth. We count that as a miss. Any that it didn't find in the gap (7) count as at its edge. It gave no value for 3 more, which may be the harder ones. For impurities of all sorts it missed our pass mark in Ge, since it lacked over a fifth of the levels and it often mistook the change from one guest to another: 30 levels were 23% of the gap off on average, and mostly too high. The tests of the method as it's run here weren't blind: the calculation, and our rules for which values count, were refined after results on those cases had been seen, though nothing was fitted to them."}, "values": {"host_band_gap_eV": 0.47, "stable_charges": [0, -1, -2], "further_charges_may_be_stable": true, "transition_levels": [{"charges": "0/-1", "rests_on": "a hydrogen-like model with r²SCAN's band mass", "above_valence_band_eV": 0.0, "below_conduction_band_eV": 0.47, "kind": "shallow acceptor"}, {"charges": "-1/-2", "rests_on": "a hydrogen-like model with r²SCAN's band mass", "above_valence_band_eV": 0.0, "below_conduction_band_eV": 0.47, "kind": "shallow acceptor"}]}}}, "agreement": "The functionals r²SCAN+rVV10, HSE06 and DD-RSH-CAM agree that this defect can turn negative (an acceptor level), and that it is stable at a charge of 0, −1 and −2. A level counts here however deep it is, and needn't dope the crystal. Further charges may be stable in each. Of the levels that can be compared, (0/−1) differs most: r²SCAN+rVV10, HSE06 and DD-RSH-CAM make it shallow by the same hydrogen-like model, and differ by under 1% of the gap. These results aren't independent: the hybrids start from r²SCAN+rVV10's structures and spins, or from each other's, and try no other charge, and r²SCAN+rVV10 takes HSE06's band edges.", "formation_energy_from_the_elements_in_mid_gap": {"about": "The guest comes from its element at 0 K, and any atom that it replaces returns to its own, so no compound limits their chemical potentials. The Fermi level is in the middle of HSE06's gap, and each method has its own lowest charge there. The elements have r²SCAN's structures and magnetic orders in each method, but for weak moments and moves worth under 0.05 eV, and any change that r²SCAN found in a larger supercell is added in each. Unless it's noted otherwise, the r²SCAN and rev-vdW-DF2 values are VASP's, shifted by our DFT code's difference from it on single points in r²SCAN. The HSE06 value comes from the same code and supercells as its levels, with no dispersion forces. The rev-vdW-DF2 value comes from single points in VASP on r²SCAN's structures and spins, at each charge within 0.5 eV of the lowest in r²SCAN. HSE06's and rev-vdW-DF2's formation energies haven't been checked against measurements.", "r²SCAN+rVV10": {"program": "VASP, shifted towards our DFT code", "charge": -2, "energy_eV": 0.72}, "HSE06": {"program": "our DFT code", "charge": -2, "energy_eV": 0.28, "by_charge_with_fermi_level_at_valence_band_top_eV": {"−2": 0.92}}, "rev-vdW-DF2": {"program": "VASP, shifted towards our DFT code", "charge": -2, "energy_eV": 0.75}, "agreement": {"on_the_sign": "they agree", "spread_eV": 0.47, "spread_as_percent_of_the_mean_size": 81}}, "explaining_quantities": {"about": "These are for the first supercell, and the charges that came out stable, except those whose energy is only an estimate. Each functional relaxes from the last one's structure, and stops once it's predicted to gain under 8 meV more (16 in r²SCAN, after its first step), so distances may be a few hundredths of an Å off its own minimum, or still the last one's. One k-point can split bonds that should be equal, by as much as 6% for a soft centre in a narrow gap, and so a splitting of that size doesn't show a real distortion. A guest's move off its site may be false too. Orbitals are Kohn–Sham ones at the supercell's one k-point, which misses the band edges, and count from that functional's own valence-band top with no correction for the cell's charge, so they aren't transition levels. The nearest atoms needn't all be bonded.", "host_band_edges_on_r²SCAN+rVV10's_structure_with_the_mean_potentials_aligned": {"r²SCAN+rVV10": {"valence_band_top_eV": 0.0, "conduction_band_bottom_eV": 0.44}, "HSE06": {"valence_band_top_eV": -0.16, "conduction_band_bottom_eV": 0.44}}, "host_static_permittivity_in_r²SCAN_principal_values": [27.1, 157.0, 159.9], "r²SCAN+rVV10": {"moments_and_shares": "within VASP's atomic spheres", "nearest_atoms_of_the_replaced_atom_Å": {"Te": [3.05, 3.06, 3.09, 3.22, 3.22, 3.24]}, "by_charge": {"-2": {"nearest_atoms_Å": {"Te": [2.52, 2.53, 2.53, 3.94, 3.99, 4.01]}, "guest_off_its_site_Å": 1.13, "largest_move_of_a_host_atom_Å": 0.17, "the_cell's_moment_μB": 0, "highest_filled_orbital": {"eV": -0.23, "percent_on_the_guest": 3}, "lowest_empty_orbital": {"eV": 0.68, "percent_on_the_guest": 1}}}}, "HSE06": {"moments_and_shares": "Hirshfeld's and Voronoi's, in our DFT code", "nearest_atoms_of_the_replaced_atom_Å": {"Te": [3.04, 3.06, 3.08, 3.21, 3.21, 3.23]}, "by_charge": {"-2": {"nearest_atoms_Å": {"Te": [2.56, 2.56, 2.56, 3.97, 4.01, 4.05]}, "guest_off_its_site_Å": 1.14, "largest_move_of_a_host_atom_Å": 0.16, "the_cell's_moment_μB": 0, "highest_filled_orbital": {"eV": -0.23, "percent_on_the_guest": 1}, "lowest_empty_orbital": {"eV": 0.96, "percent_on_the_guest": 1}}}}, "DD-RSH-CAM": {"moments_and_shares": "Hirshfeld's and Voronoi's, in our DFT code", "nearest_atoms_of_the_replaced_atom_Å": {"Te": [3.05, 3.06, 3.09, 3.22, 3.22, 3.24]}, "by_charge": {"-2": {"nearest_atoms_Å": {"Te": [2.6, 2.61, 2.61, 3.94, 3.99, 4.02]}, "guest_off_its_site_Å": 1.11, "largest_move_of_a_host_atom_Å": 0.16, "the_cell's_moment_μB": 0, "highest_filled_orbital": {"eV": -0.24, "percent_on_the_guest": 1}, "lowest_empty_orbital": {"eV": 0.78, "percent_on_the_guest": 1}}}}}, "structure": {"host": {"relaxed_in": "r²SCAN+rVV10", "relaxed_by": "our DFT code", "cell": {"a": 7.526, "b": 4.339, "c": 10.692, "beta": 103.61}, "sites": [["Bi", "2m", 0.3967, 0, 0.1951], ["Sb", "2n", 0.1013, 0.5, 0.8084], ["Te", "1a", 0, 0, 0], ["Te", "1e", 0.5, 0.5, 0], ["Te", "2m", 0.2064, 0, 0.646], ["Te", "2n", 0.2771, 0.5, 0.3604]], "starting_structure": "an ordered model of a disordered alloy, made by putting other elements into a structure from the Materials Project or the Crystallography Open Database and relaxing it with the learned potential PET-OMat"}, "defect_in_r²SCAN+rVV10": {"supercell_vectors_Å": [[-7.526, 8.678, 0.004], [5.016, 4.339, 10.388], [2.51, 8.678, -10.393]], "the_16_nearest_atoms_from_the_guest_by_charge_Å": {"-2": [["Te", -1.28, 2.09, 0.59], ["Te", 2.49, -0.04, 0.45], ["Te", -1.26, -2.13, 0.52], ["Te", 1.22, 2.07, -3.12], ["Te", -2.47, -0.06, -3.14], ["Te", 1.18, -2.16, -3.16], ["Te", 1.28, 2.12, 3.47], ["Te", 1.27, -2.25, 3.5], ["Bi", -0.06, 4.25, -1.11], ["Te", -2.61, -0.03, 3.54], ["Sb", 3.68, 2.1, -1.18], ["Sb", -3.7, 2.12, -1.15], ["Sb", -3.68, -2.15, -1.19], ["Bi", -0.01, -4.29, -1.13], ["Sb", 3.71, -2.17, -1.17], ["Te", -4.92, -0.04, 0.53]]}}}, "notes": {"on all the methods": ["Charges from 0 to −4 were calculated, in a supercell of 50 atoms whose images lie 11.5 Å apart. There, at one mean-value k-point, away from Γ, VASP relaxed 47 defect structures with PBEsol, and then, with r²SCAN+rVV10, the best at each charge that the defect held. A relaxation stops, often at its first step in the second functional, once it is predicted to gain under 4 meV more in the first or 8 meV in the second (16 after its first step), and that gain is counted. One that runs out of steps may have up to 50 meV left. The size correction (after Kumagai and Oba) uses a static permittivity of 27 to 160 by axis. Across a direct gap of only 0.47 eV that permittivity may be too large, and so the correction too small. It may also be unconverged. Of the structures in PBEsol, 8 began from random distortions, at charges of −1 and −2. Where PBEsol left other forms near the best there, the lowest few were relaxed in r²SCAN+rVV10 too. Last, four in PBEsol began from the best structure of a nearby charge. That stage found no clearly lower state that is counted.", "Only the nearest neighbours are listed, so longer bonds may be left out.", "Every value leaves out spin–orbit coupling, which in r²SCAN+rVV10 narrows the host's gap by 0.35 eV (78%).", "The host was relaxed with its symmetry kept. On a coarser k-mesh that both codes took, VASP's gap with the supercell's PAW files differs from our DFT code's in HSE06 by −0.069 eV (−11.4%), and in DD-RSH-CAM by −0.055 eV (−11.9%). The conduction-band bottom is set by our DFT code's gap, so depths below it from VASP's cells would change by as much against VASP's own.", "DD-RSH-CAM's share of exact exchange comes from the electronic permittivity in r²SCAN, and wasn't made self-consistent. Fitted to the screening in the random-phase approximation on r²SCAN's bands, its inverse range is 1.17 Å⁻¹.", "Spin–orbit coupling closes the host's gap in r²SCAN, or nearly does, and may invert its bands, so that gap's change may understate how far the edges move.", "The search can still miss a lower structure. In 91 settled defects of a random sample, twelve further random starting structures at each charge that they held lowered the least energy at some Fermi level by over 0.1 eV in 11, in r²SCAN's first supercell. The median of those falls was 0.4 eV (17% of the gap), and the largest 1.9 eV. Counting unstable charges too, 27 of 424 states fell by over 0.1 eV. This record's values include no such further random structures.", "To scale any error here, 0.1 eV is 17% of this crystal's gap in HSE06. The tests and other runs of ours that the methods' notes cite mostly used earlier builds of the programs."], "on r²SCAN+rVV10": ["Aligned by the mean electrostatic potential, HSE06's valence-band top lies 0.16 eV below r²SCAN+rVV10's, and its conduction-band bottom 0.01 eV above r²SCAN+rVV10's, whose gap is 0.44 eV with the supercell's settings. Unless it is said below, a deep level stays put while those edges move, so its depth changes by that edge's shift.", "With r²SCAN+rVV10, VASP also relaxed the states that are stable or nearly so in a larger supercell, of 100 atoms whose images lie 15.1 Å apart, and corrected them likewise. That changed their energies by +0.06 eV at −2. In that cell they and the perfect crystal were last relaxed with four k-points in place of one, which by itself changed their energies by up to 0.01 eV. The results include those changes, while the structures are the first cell's. Any other charge takes the change of the nearest one that was repeated. Counting from the valence-band top, the first cell alone gave (0/−1) shallow, under 0.01 eV from the valence-band top by a hydrogen-like model; (−1/−2) shallow, under 0.01 eV from the valence-band top by a hydrogen-like model.", "The level (0/−1) is shallow: no deeper state of its hole was found by a search that began in PBEsol, and a hydrogen-like model with a calculated band mass of 0.17 free-electron masses binds it by under 0.01 eV. The level (−1/−2) is shallow: no deeper state of its hole was found by a search that began in PBEsol, and a hydrogen-like model with a calculated band mass of 0.17 free-electron masses binds it by under 0.01 eV.", "At a charge of −2, it has 3 Te at 2.52 Å, where Bi had 6 Te at 3.06 to 3.23 Å (of which 3 Te are now 3.94 to 4.01 Å away), and lies 1.1 Å off the site.", "At a charge of 0 it or the atoms near it can rearrange, but the best such structure that was found misses being stable by 0.50 eV where it comes nearest: it has 4 Te at 2.63 to 2.72 Å, where Bi had 6 Te at 3.06 to 3.23 Å (of which 2 Te are now 3.60 Å away), and lies 0.5 Å off the site.", "These energies put the crystal 2 meV per atom above its competing phases of other formulas, which is within the functional's error, so it is taken as level with them, which narrows the chemical potentials' range or fixes them.", "Where Cu has a partly filled d or f shell, its levels are less sure, since r²SCAN misplaces such a shell. No run was made at a positive charge, since the search stops where PBEsol shows no level of the defect's own for more holes, so such a state isn't ruled out.", "With the Fermi level less than 0.21 eV below the conduction-band bottom its energy is below zero, so it would form until it had pushed the Fermi level back.", "The chemical potentials rest on energies at 0 K in r²SCAN+rVV10, by our DFT code, of the elements, the host and any competing phases, each relaxed within its symmetry and searched for lower magnetic states in small cells. Those phases were picked from lists of known and predicted crystals by earlier calculations and learned potentials' estimates, so one may have been missed. Unmeasured cells that seem to be only the host with a little of the guest weren't counted.", "The potentials depend on a compound of which our lists have no measured structure. If it isn't really so stable, the defect would usually cost less."], "on HSE06": ["Our DFT code then relaxed the perfect cell and four of the defect's structures in HSE06, on the same lattice but without dispersion forces. The perfect cell's atoms moved by up to 0.05 Å, which gained 0.05 eV, and the defect's structures were given the same moves beforehand. The valence-band top and the gap of 0.63 eV are HSE06's by our DFT code for the crystal's own cell, whose atoms were relaxed likewise, but on a k-mesh and with its symmetry kept. That widened the gap by 0.03 eV.", "At each structure's end our DFT code searched for a lower electronic state, with the net spin free. The atoms were held in that search, so it can miss a state that is lower only once they have moved. For the states that count it found none more than 0.03 eV lower.", "With r²SCAN+rVV10, VASP also relaxed the states that are stable or nearly so in a larger supercell, of 100 atoms whose images lie 15.1 Å apart, and corrected them likewise. That changed their energies by +0.06 eV at −2. In that cell they and the perfect crystal were last relaxed with four k-points in place of one, which by itself changed their energies by up to 0.01 eV. HSE06 wasn't run in that cell, and its energies at those charges are given the same changes. Any other charge takes the change of the nearest one that was repeated.", "As the Fermi level rises through the gap, the defect's charge goes from 0 to −1, then −2. (0/−1) is shallow: no deeper state of its hole was found, and a hydrogen-like model with a calculated band mass of 0.17 free-electron masses binds it by under 0.01 eV. (−1/−2) is shallow: no deeper state of its hole was found, and a hydrogen-like model with a calculated band mass of 0.17 free-electron masses binds it by under 0.01 eV. No positive state was found to be stable in the gap.", "Counting from the valence-band top, the study from r²SCAN+rVV10's energies, in HSE06's gap of 0.60 eV on r²SCAN's structure, has (0/−1) shallow, under 0.01 eV from the valence-band top by a hydrogen-like model; (−1/−2) shallow, under 0.01 eV from the valence-band top by a hydrogen-like model.", "At a charge of −2, it has 3 Te at 2.56 Å, where Bi had 6 Te at 3.06 to 3.22 Å (of which 3 Te are now 3.97 to 4.05 Å away), and lies 1.1 Å off the site.", "In HSE06 some of the charge is in a band at a charge of 0, so that state is left out.", "The defect's own relaxation in HSE06 gained 0.05 eV at −1 and 0.03 eV at −2.", "Where Cu has a partly filled d or f shell, its levels are less sure, since its starting structures and spins come from semilocal functionals, and a hybrid too can misplace such a shell. No run was made at a positive charge, since the search stops where PBEsol shows no level of the defect's own for more holes, so such a state isn't ruled out.", "These further numbers aren't settled. States at a charge of 0 and −1 aren't counted, since some of the charge is in a band. If they are counted, then by HSE06's own states, at 0, −1 and −2, (0/−1) lies 0.29 eV inside the valence band, and (−1/−2) lies 0.13 eV inside the valence band. The energy of so spread a hole depends on the cell. At its one k-point, the perfect crystal's highest filled level lies 0.21 eV below the valence-band top, and the hole gains up to 0.08 eV by exchange with itself.", "A shallow level's depth isn't the hybrid's own, since the model takes the mass and permittivity that the study in r²SCAN used."], "on DD-RSH-CAM": ["Our DFT code then relaxed the perfect cell and four of the defect's structures in DD-RSH-CAM, on the same lattice but without dispersion forces. The perfect cell's atoms moved by up to 0.02 Å, which gained 0.00 eV, and the defect's structures were given the same moves beforehand. The valence-band top and the gap of 0.47 eV are DD-RSH-CAM's by our DFT code for the crystal's own cell, whose atoms were relaxed likewise, but on a k-mesh and with its symmetry kept. That widened the gap by 0.01 eV. DD-RSH-CAM's share of exact exchange falls from 100% at short range to 3% at long range, which is the inverse of the crystal's electronic permittivity, and is half way between at 0.4 Å.", "At each structure's end our DFT code searched for a lower electronic state, with the net spin free. The atoms were held in that search, so it can miss a state that is lower only once they have moved. For the states that count it found none more than 0.03 eV lower.", "With r²SCAN+rVV10, VASP also relaxed the states that are stable or nearly so in a larger supercell, of 100 atoms whose images lie 15.1 Å apart, and corrected them likewise. That changed their energies by +0.06 eV at −2. In that cell they and the perfect crystal were last relaxed with four k-points in place of one, which by itself changed their energies by up to 0.01 eV. DD-RSH-CAM wasn't run in that cell, and its energies at those charges are given the same changes. Any other charge takes the change of the nearest one that was repeated.", "As the Fermi level rises through the gap, the defect's charge goes from 0 to −1, then −2. (0/−1) is shallow: no deeper state of its hole was found, and a hydrogen-like model with a calculated band mass of 0.17 free-electron masses binds it by under 0.01 eV. (−1/−2) is shallow: no deeper state of its hole was found, and a hydrogen-like model with a calculated band mass of 0.17 free-electron masses binds it by under 0.01 eV. No positive state was found to be stable in the gap.", "Counting from the valence-band top, the study from r²SCAN+rVV10's energies, in HSE06's gap of 0.6 eV, has (0/−1) shallow, under 0.01 eV from the valence-band top by a hydrogen-like model; (−1/−2) shallow, under 0.01 eV from the valence-band top by a hydrogen-like model.", "At a charge of −2, it has 3 Te at 2.61 Å, where Bi had 6 Te at 3.06 to 3.23 Å (of which 3 Te are now 3.94 to 4.02 Å away), and lies 1.1 Å off the site.", "In DD-RSH-CAM some of the charge is in a band at a charge of 0 and −1, so those are left out.", "The defect's own relaxation in DD-RSH-CAM gained 0.06 eV at −2.", "Where Cu has a partly filled d or f shell, its levels are less sure, since its starting structures and spins come from semilocal functionals, and a hybrid too can misplace such a shell. No run was made at a positive charge, since the search stops where PBEsol shows no level of the defect's own for more holes, so such a state isn't ruled out.", "These further numbers aren't settled. States at a charge of 0 and −1 aren't counted, since some of the charge is in a band. If they are counted, then by DD-RSH-CAM's own states, at 0, −1 and −2, (0/−1) lies 0.25 eV inside the valence band, and (−1/−2) lies 0.17 eV inside the valence band. The energy of so spread a hole depends on the cell. At its one k-point, the perfect crystal's highest filled level lies 0.23 eV below the valence-band top, and the hole gains up to 0.06 eV by exchange with itself.", "A shallow level's depth isn't the hybrid's own, since the model takes the mass and permittivity that the study in r²SCAN used."]}, "run_times": ["HSE06 single point, with a search for lower states, in our DFT code (50 atoms): 285 s on 8 vCPUs (AMD EPYC).", "HSE06 relaxation, with a search for lower states, in our DFT code, 5 runs (50 atoms): 371 to 1,739 s each on 8 vCPUs (AMD EPYC, Intel Xeon).", "HSE06 band edges of the host in our DFT code, 2 runs (10 atoms): 15 to 25 s each on 16 vCPUs (Intel Xeon).", "HSE06 relaxation of the host's own cell in our DFT code (10 atoms): 47 s on 8 vCPUs (AMD EPYC).", "DD-RSH-CAM single point, with a search for lower states, in our DFT code (50 atoms): 1,523 s on 8 vCPUs (Intel Xeon).", "DD-RSH-CAM relaxation, with a search for lower states, in our DFT code, 5 runs (50 atoms): 945 to 3,290 s each on 8 vCPUs (Intel Xeon).", "DD-RSH-CAM band edges of the host in our DFT code, 2 runs (10 atoms): 16 to 29 s each on 16 vCPUs (Intel Xeon).", "DD-RSH-CAM relaxation of the host's own cell in our DFT code (10 atoms): 58 s on 8 vCPUs (AMD EPYC).", "HSE06 single point of a reference in our DFT code, 2 runs (1 to 2 atoms): 14 to 48 s each on 8 vCPUs (AMD EPYC, Intel Xeon).", "r²SCAN+rVV10 single point, with a search for lower states, in our DFT code, 2 runs (50 atoms): 82 to 151 s each on 8 vCPUs (Intel Xeon).", "r²SCAN+rVV10 single point of a reference in our DFT code, 2 runs (1 to 2 atoms): 3 to 14 s each on 8 vCPUs (AMD EPYC, Intel Xeon)."]}